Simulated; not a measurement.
{"formula": "LuRuGe", "space_group": "Pnma", "property": "Bader charges", "method": {"name": "r²SCAN, with Bader's analysis of the density", "program": "our DFT code", "known_error": "In our tests on over 100 crystals, our DFT code's and VASP's mean charges of an element differed by 0.01 e in the median, and by about 0.3 e at most, in perchlorates, where our DFT code's match a calculation with all the electrons."}, "notes": ["A Bader charge is not an oxidation state: in a salt it's usually smaller, and in an alloy it also counts how the atoms share the space.", "Our own script averages the atoms' charges, and gives any maximum of the density on a bond between two like atoms of a non-metal or metalloid to those atoms.", "Electrons between the atoms, as in an electride, count as an atom's unless the density has a maximum there.", "The remaining notes are on the crystal's structure and ground state.", "A real form can lie above another if it is made at high pressure or temperature. DFT can also misrank two forms, as r²SCAN puts rutile above anatase, and hcp Co above bcc."], "structure": {"cell": {"a": 6.881, "b": 4.314, "c": 7.196}, "sites": [["Lu", "4c", 0.0082, 0.25, 0.1917], ["Ru", "4c", 0.3436, 0.25, 0.9389], ["Ge", "4c", 0.206, 0.25, 0.6087]], "relaxed_in": "r²SCAN", "starting_structure": "a measured one from the Crystallography Open Database"}, "values": {"mean_charges_e": {"Lu": 1.6, "Ru": -1.06, "Ge": -0.54}, "mean_basin_volumes_Å3": {"Lu": 14.4, "Ru": 20.8, "Ge": 18.1}}, "ground_state": {"method": "r²SCAN", "program": "our DFT code", "energy_above_hull_meV_per_atom": 33, "magnetic_order": "none"}, "notes_on_the_results": {"notes": ["The remaining notes are on the crystal's structure and ground state.", "The crystal lies 33 meV per atom above another structure of this formula, one built by analogy with a form of ScRuGe, in space group P-62m."]}, "run_times": {"this_property": ["Our DFT code, r²SCAN single point with Bader charges (12 atoms, 400 k-points): 54 s on 4 vCPUs (AMD EPYC)."]}}